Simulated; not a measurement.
{"formula": "Na2CdInO4", "space_group": "P2/m", "property": "magnetic ordering temperature, exchange couplings and magnons", "method": {"name": "r²SCAN linear response, with a classical Monte Carlo", "program": "The DFT code and UppASD 6.0.2"}, "notes": ["These values belong to the calculated collinear order, which may well not be the real one, and another order would have others.", "The spins are turned slightly, with all the electrons free to relax, and the energy is mapped on E = −Σ J e·e over pairs of unit vectors, so a positive J favours parallel spins.", "The Curie–Weiss temperature is much rougher than an ordering temperature, and can have the wrong sign where couplings compete.", "A coupling's neighbours are the number of such pairs that an atom of its first site has, on average.", "An element's sites are numbered as they come in the structure.", "The remaining notes are on the crystal's structure and ground state.", "r²SCAN can give a metal moments that are too large, or that the real one lacks, and can choose the wrong order."], "caution": "Some of these results are doubtful; see the notes after them.", "values": {"curie_temperature_K": 205, "mean_field_temperature_K": 314, "curie_weiss_temperature_K": 314, "model_keeps_the_order": true, "magnon_bandwidth_meV": 899, "spin_wave_stiffness_meV_Å2": 668, "exchange_stiffness_pJ_per_m": 2.7, "mean_spins_with_what_they_induce_μB": {"O1": 0.33, "O2": 0.17}, "chief_couplings": [{"pair": "O2–O2", "distance_Å": 2.98, "neighbours": 1, "J_meV": -2.2}, {"pair": "O2–O2", "distance_Å": 3.27, "neighbours": 2, "J_meV": -1.3}, {"pair": "O2–O2", "distance_Å": 4.52, "neighbours": 1, "J_meV": 14.8}, {"pair": "O1–O2", "distance_Å": 3.04, "neighbours": 2, "J_meV": 6.5}, {"pair": "O1–O2", "distance_Å": 3.17, "neighbours": 2, "J_meV": 3.7}, {"pair": "O1–O2", "distance_Å": 3.36, "neighbours": 2, "J_meV": 6.8}, {"pair": "O1–O1", "distance_Å": 3.14, "neighbours": 1, "J_meV": 6.7}, {"pair": "O1–O1", "distance_Å": 3.27, "neighbours": 2, "J_meV": 7.7}, {"pair": "O1–O1", "distance_Å": 3.52, "neighbours": 1, "J_meV": 1.7}, {"pair": "O1–O1", "distance_Å": 4.36, "neighbours": 1, "J_meV": 4.2}, {"pair": "O1–O1", "distance_Å": 4.53, "neighbours": 2, "J_meV": 18.4}]}, "structure": {"cell": {"a": 5.65, "b": 3.267, "c": 5.764, "beta": 108.85}, "sites": [["Na", "1a", 0, 0, 0], ["Na", "1e", 0.5, 0.5, 0], ["Cd", "1f", 0, 0.5, 0.5], ["In", "1g", 0.5, 0, 0.5], ["O", "2m", 0.2512, 0, 0.7214], ["O", "2n", 0.2688, 0.5, 0.2826]], "relaxed_in": "r²SCAN", "starting_structure": "a calculated one from the Alexandria database"}, "ground_state": {"method": "r²SCAN", "program": "dft", "energy_above_hull_meV_per_atom": 54, "magnetic_order": "ferromagnetic", "kind_of_order_is_decided_in_this_method": false}, "notes_on_the_results": {"notes": ["No d or f shell in it has a moment of over 0.25 μB, so the model takes the atoms with the largest moments for its spins. Such moments needn't act as rigid spins, so its temperatures may be far off.", "An oxide or a halide without a gap is often a false metal, whose couplings can be far from the real crystal's.", "In this calculation it is a metal.", "All of one atom's couplings add up to: O1 +97.7, O2 +46.6 meV. The model fades them out between 12 and 24 Å, and each sum is of the faded ones, though the chief couplings are given whole.", "In the model this order is stable against every small turn, so no spiral, canting or other order lies lower.", "Moments this small change their size as they turn, which the model leaves out, so the temperatures may be wrong by a factor of two or more.", "The magnons are from linear spin-wave theory without anisotropy. Their stiffness is the geometric mean of three principal values that run from 210 to 1300 meV Å². The higher magnons would be broadened by the electrons' spin flips. The model holds these small moments at a fixed size, so its magnons may be far off.", "The response is on a k-mesh of 1,080 points, with a smearing of 0.1 eV.", "A metal's distant couplings converge slowly. In our test on 142 metals of up to 16 atoms, by the force theorem, a k-mesh 1.5 times as fine, with the couplings faded out by 36 Å, changed the mean-field temperature by a median 1%. It changed those stiffnesses and magnon speeds that we would give as values by a median 3%, and one in ten by over 14%, and it reversed the order's stability against small turns in 9 of the metals.", "The remaining notes are on the crystal's structure and ground state.", "The magnetic order is undecided, since the lowest states are too close to rank with confidence.", "The crystal's carriers and moments are those of holes in its anions' p bands. A functional without exact exchange spreads such holes too far, and so can a hybrid on the same symmetric structure. A real crystal would probably trap them, on single anions or in bonds between two, and not be a magnetic metal."]}, "run_times": {"this_property": ["r²SCAN single point (8 atoms, 128 k-points, spin-polarised, light settings): 14 s on 4 vCPUs (Intel Xeon).", "r²SCAN single point with exchange couplings (8 atoms, 1,080 k-points, spin-polarised): 5.0 min on 8 vCPUs (Intel Xeon).", "UppASD, classical Heisenberg Monte Carlo temperature scan with the model's ground state and spin waves (4 spins and 4,590 couplings per cell, supercells of some thousands of spins): 4.0 min on 4 vCPUs (AMD EPYC).", "Together these used 57 vCPU-minutes."]}}